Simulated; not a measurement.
{"formula": "Cs2CdSnTe4", "space_group": "I-42m", "property": "band gap under pressure", "method": {"name": "r²SCAN+rVV10, from cells of slightly less and more volume with the shape and atoms relaxed, at 0 K", "program": "dft", "known_error": "In our tests of r²SCAN on nine mostly stiff crystals without moments, the gap's dE/d ln V was on average 1.0 eV from the measured one and its dE/dP 7 meV per GPa, though a soft crystal's error per GPa can be many times that."}, "notes": ["The slopes leave out spin–orbit coupling, which can change them.", "The remaining notes are on the crystal's structure and ground state.", "Without spin–orbit coupling, a narrow gap in r²SCAN+rVV10 of a compound of Sb, Te, Hg or Tl can be too wide as well as too narrow.", "With spin–orbit coupling a gap in r²SCAN+rVV10 is usually too narrow, so it needn't be nearer the real one than the gap without."], "caution": "Some of these results are doubtful; see the notes after them.", "structure": {"cell": {"a": 9.097, "c": 7.504}, "sites": [["Cs", "4c", 0, 0.5, 0], ["Cd", "2a", 0, 0, 0], ["Sn", "2b", 0, 0, 0.5], ["Te", "8i", 0.165, 0.165, 0.2607]], "relaxed_in": "r²SCAN+rVV10", "starting_structure": "a calculated one, made by putting other elements into a structure from the Materials Project or the Crystallography Open Database and relaxing it with the learned potential PET-OMat"}, "values": {"gap_slope_with_pressure_meV_per_GPa": -97.4, "gap_slope_with_log_volume_eV": 1.82, "least_direct_gap_slope_with_log_volume_eV": 0.43, "hydrostatic_bulk_modulus_GPa": 18.7}, "ground_state": {"method": "r²SCAN+rVV10", "program": "dft", "energy_above_hull_meV_per_atom": 0, "band_gap_eV": 1.16, "band_gap_with_spin_orbit_eV": 0.91, "magnetic_order": "none"}, "notes_on_the_results": {"notes": ["With 2% less and more volume (steps of 0.02 in ln V), and the shape and atoms relaxed, the pressure changes by +0.39 and −0.35 GPa, which is a bulk modulus of 18.7 GPa. Each 1% of volume changes a by 0.39% and c by 0.23%.", "The r²SCAN+rVV10 gap changes by −37 meV when squeezed and by +36 meV when stretched, so dE/d ln V is 1.82 eV and dE/dP is −97.4 meV per GPa.", "The least direct gap changes by −8 meV when squeezed and by +9 meV when stretched, so its dE/d ln V is 0.43 eV and its dE/dP is −23.0 meV per GPa.", "A slope of under 1 eV in the volume is within the method's error, so even its sign is unsure."]}, "run_times": {"this_property": ["r²SCAN+rVV10 relaxation in a fixed cell, 5 runs (8 atoms, 5×5×5 k-mesh): from 9 s (1 step) to 22 s (4 steps) on 16 vCPUs (Intel Xeon), summing to 75 s.", "r²SCAN+rVV10 single point with band energies, 3 runs (8 atoms, 3×3×3 k-mesh, bands at 14 k-points): 20 s each on 4 vCPUs (Intel Xeon), summing to 60 s.", "Together these used 24 vCPU-minutes."]}}